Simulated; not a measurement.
{"formula": "Zr2MnPd", "space_group": "P4/mmm", "property": "vacancy", "of": {"defect": "Zr vacancy", "charge": 0}, "method": {"name": "r²SCAN supercell, relaxed in a fixed cell", "program": "dft", "known_error": "In 25 pure metals the vacancy's energy was 0.3 eV from the measured one on average and up to 1.1 eV off; no alloy or metallic compound was checked, and of magnetic compounds only two oxides, whose O vacancies were 0.3 and 0.9 eV too high."}, "notes": ["It is in a ferrimagnetic supercell of 48 atoms that repeats every 10.0 Å.", "In the compound the chemical potential of Zr is at most its element's, and wherever it is lower, the vacancy costs less by as much.", "The remaining notes are on the crystal's structure and ground state.", "r²SCAN can give a metal moments that are too large, or that the real one lacks, and can choose the wrong order."], "values": {"formation_energy_with_its_atom_put_in_its_element_eV": 2.12, "the_same_with_no_atom_moved_eV": 2.64, "element_as": "ω-Zr (space group P6/mmm, lower in r²SCAN than its usual form)", "change_of_net_moment_muB": 3.2}, "structure": {"cell": {"a": 3.159, "c": 7.464}, "sites": [["Zr", "2g", 0, 0, 0.2512], ["Mn", "1c", 0.5, 0.5, 0], ["Pd", "1d", 0.5, 0.5, 0.5]], "relaxed_in": "r²SCAN", "starting_structure": "a calculated one from the Alexandria database"}, "ground_state": {"method": "r²SCAN", "program": "dft", "energy_above_hull_meV_per_atom": 64, "magnetic_order": "ferrimagnetic"}, "notes_on_the_results": {"notes": ["Relaxing moves the nearest atoms: 4 Pd by between 0.13 Å inwards and 0.08 Å outwards; 4 Mn by 0.24 to 0.37 Å outwards; 4 Zr by 0.12 to 0.32 Å inwards.", "One Zr lies 7.1 Å away, about as far as the supercell reaches, yet its bond to one Pd, which is 6.0 Å from the defect, goes from 2.91 to 3.06 Å. So the distortion may be that of the defect and its copies together, and a lone one's may differ. A learned potential (PET-OMat) gave DFT its first guess. It also pushed the atoms around this vacancy to look for other minima, and the lowest that it reached in that way led DFT to a higher form. From the undistorted crystal, DFT reached the same energy. Also relaxed: the same site from a pushed guess, 0.04 eV higher (its largest move is Mn's 2.97 Å and its shortest new contact is Mn–Pd at 2.75 Å)."]}, "run_times": {"this_property": ["The learned potential PET-OMat, relaxations of a supercell with a vacancy (47 atoms, 1 defect position): 56 s on 16 vCPUs (AMD EPYC).", "r²SCAN relaxation in a fixed cell, 4 runs (3×3×3 k-mesh, spin-polarised): from 5.1 min (48 atoms, 5 steps) to 9.1 min (47 atoms, 7 steps) on 16 vCPUs (Intel Xeon), summing to 30 min.", "r²SCAN single point, 4 runs (spin-polarised): from 39 s (4 atoms, 2,160 k-points) to 7.2 min (47 atoms, 180 k-points) on 16 vCPUs, summing to 18 min.", "r²SCAN single point (4 atoms, 324 k-points, spin-polarised): 23 s on 4 vCPUs (Intel Xeon).", "Together these used 13 vCPU-hours.", "Its runs, timed or not, include those on the perfect crystal, but not any shared ones behind its element's energy."]}}